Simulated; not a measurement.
{"formula": "MgZnTe2", "space_group": "Pmn2_1", "property": "electric field gradients and quadrupole couplings", "method": {"name": "r²SCAN+rVV10", "program": "dft", "known_error": "In our tests on 74 crystals, 83 quadrupole couplings of various elements lay typically 10% from the measured ones, and within 25% four times in five, though small ones can be far off."}, "notes": ["The gradients are for atoms at rest. Vzz is the tensor's principal value of largest size. A coupling is the size of eQVzz/h, for the isotope's tabulated quadrupole moment Q (Stone, IAEA, INDC(NDS)-0833, 2021). A site's number counts its element's sites in the structure's order.", "Spin–orbit coupling is left out, which can move the gradients at and beside Te. In our tests it moved some heavy elements' by next to nothing, and Bi's in Bi₂Se₃ by over half.", "The remaining notes are on the crystal's structure and ground state.", "The gap in r²SCAN+rVV10 is typically 20 to 30% too narrow, by our tests.", "With spin–orbit coupling a gap in r²SCAN+rVV10 is usually too narrow, so it needn't be nearer the real one than the gap without."], "structure": {"cell": {"a": 4.408, "b": 8.892, "c": 6.26}, "sites": [["Mg", "2a", 0, 0.1315, 0], ["Zn", "2a", 0, 0.6169, 0.0024], ["Te", "2a", 0, 0.3843, 0.2641], ["Te", "2a", 0, 0.8656, 0.2341]], "relaxed_in": "r²SCAN+rVV10", "starting_structure": "a calculated one from the Alexandria database"}, "values": {"sites": {"Mg": {"Vzz_1e21_V_per_m2": -0.088, "asymmetry": 0.37, "isotope": "25Mg", "quadrupole_coupling_size_MHz": 0.424, "highest_NQR_line_MHz": 0.124}, "Zn": {"Vzz_1e21_V_per_m2": -0.48, "asymmetry": 0.46, "Vzz_axis": "towards a neighbouring Te", "isotope": "67Zn", "quadrupole_coupling_size_MHz": 1.41, "highest_NQR_line_MHz": 0.408}, "Te1": {"Vzz_1e21_V_per_m2": -11.0, "asymmetry": 0.26}, "Te2": {"Vzz_1e21_V_per_m2": 10.8, "asymmetry": 0.43}}}, "ground_state": {"method": "r²SCAN+rVV10", "program": "dft", "energy_above_hull_meV_per_atom": 15, "magnetic_order": "none"}, "run_times": {"this_property": ["r²SCAN+rVV10 single point with electric field gradients (8 atoms, 144 k-points): 24 s on 4 vCPUs (AMD EPYC)."]}}